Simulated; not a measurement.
{"formula": "Y2Sc3Ir2", "space_group": "C2/m", "property": "orbital make-up of the electronic states", "method": {"name": "r²SCAN, with Löwdin's projections of the states", "program": "our DFT code", "known_error": "In our tests on 61 crystals, our DFT code and VASP agreed within 0.05 eV on a centre and 1 point on a share nine times in ten, but another choice of orbitals often changes a share by 10 to 60% of itself, and typically moves a centre by 0.1 eV, or by 0.3 for an early metal's d and 0.7 for a metal's p."}, "notes": ["Our DFT code projects the states on free atoms' orbitals, made orthogonal by Löwdin's method, and our own script averages over energy, so counts and shares are approximate.", "A shell's centre is the mean energy of the middle 80% of its filled states, over all its element's atoms, and its marks are the means around their 10% and 90% points. Its count includes its share of the bonds, so a formally empty shell has one too.", "Energies are from the Fermi level, and states are counted down to −12 eV, or −17 for Y 4d and Sc 3d. A shell may have gaps between its marks, so its centre is a mean and needn't be a level. Weight in a distant band can pull a mark far out, and the centre too.", "Densities of states are of both spins, and are converged to about 5%, except beside narrow peaks and in dips. Those at the Fermi level are averaged over about 0.1 eV, so beside a steep edge they take in its tail.", "The rest of the states lies in shells that aren't named, such as most elements' outer s, or in no orbital, as between the atoms. Most metals' empty p shells aren't projected on, so their neighbours' counts and shares take in part of that weight.", "The d shells of Y and Sc are wide enough to take in part of the neighbours' states, so their weight in the filled states and at the Fermi level can be too high.", "These states are calculated without spin–orbit coupling, which would split Ir 5d."], "caution": "The crystal's structure or ground state is in some doubt; see the notes after the results.", "values": {"filled_shells": {"Y 4d": {"electrons_per_atom": 2.0, "centre_eV": -1.88, "lower_mark_eV": -3.8, "upper_mark_eV": -0.2}, "Sc 3d": {"electrons_per_atom": 1.8, "centre_eV": -1.98, "lower_mark_eV": -3.7, "upper_mark_eV": -0.2}, "Ir 5d": {"electrons_per_atom": 8.2, "centre_eV": -2.95, "lower_mark_eV": -3.6, "upper_mark_eV": -2.0}}, "states_at_the_fermi_level_per_eV_per_atom": 0.89, "mean_states_per_eV_per_atom_in_ranges_from_the_fermi_level": {"−1.5 to 0 eV": 0.6, "−0.3 to 0 eV": 0.88, "0 to 0.3 eV": 1.03, "0 to 1.5 eV": 1.09}, "shares_at_the_fermi_level_percent": {"Sc 3d": 41, "Y 4d": 33, "Ir 5d": 6, "the rest": 20}, "states_at_the_fermi_level_per_eV_per_atom_of_its_element": {"Y 4d": 1.04, "Sc 3d": 0.86, "Ir 5d": 0.17}}, "structure": {"cell": {"a": 11.397, "b": 3.804, "c": 8.359, "beta": 117.1}, "sites": [["Y", "4i", 0.3438, 0, 0.2036], ["Sc", "2a", 0, 0, 0], ["Sc", "4i", 0.1266, 0, 0.4332], ["Ir", "4i", 0.337, 0, 0.7683]], "relaxed_in": "r²SCAN", "starting_structure": "a calculated one from the Alexandria database"}, "ground_state": {"method": "r²SCAN", "program": "our DFT code", "energy_above_hull_meV_per_atom": 55, "magnetic_order": "antiferromagnetic", "kind_of_order_is_decided_in_this_method": false}, "notes_on_the_results": {"notes": ["Within 1.5 eV of the Fermi level the density of states, per eV and atom and averaged over about 0.1 eV, is highest (1.38) at +0.45 eV. Within 1.5 eV of the Fermi level it is lowest (0.35) at −1.05 eV.", "The remaining notes are on the crystal's structure and ground state.", "The magnetic order is undecided, since the lowest states are too close to rank with confidence. DFT often gives a metal weak moments that the real one lacks, so this one's may not be real."]}, "run_times": {"this_property": ["Our DFT code, r²SCAN single point with density of states, 2 runs (7 atoms, 10×10×10 k-mesh, 19×19×19 k-mesh for the density of states, spin-polarised): 7.8 to 16 min each on 16 vCPUs."]}}